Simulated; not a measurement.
{"formula": "CdSnSb2", "space_group": "I-42d", "property": "Seebeck coefficient against doping and temperature", "of": {"carriers": "electrons"}, "method": {"name": "Boltzmann equation at a constant relaxation time, on r²SCAN's bands with spin–orbit coupling and without rVV10", "program": "The DFT code and BoltzTraP2 26.3.1", "known_error": "In our tests on six undoped semimetals at 300 K, it had the wrong sign in four, and missed the measured coefficients by 9 to 177 μV/K. In later tests with the DFT code on ScAs and WSi₂, whose bands overlap by over 1 eV, it had the right signs, and missed their small coefficients by up to 7 μV/K. In our tests on 18 doped crystals with gaps under 1 eV in r²SCAN, it missed 76 measured coefficients by 24 μV/K in the median, and nine in ten by under 100."}, "notes": ["BoltzTraP2 interpolated the bands from 207 k-points that symmetry leaves distinct, and misses further points near the edges by about 2 meV.", "The undoped values hang on the gap, and the coefficient above all on the assumption that electrons and holes have the same relaxation time.", "Each mass is that of one parabolic band with as many electrons and the same conductivity or Seebeck coefficient. Those are of the electrons alone, and count the undoped crystal's own among them.", "The values without an axis are for grains of all orientations side by side.", "While one sign of carrier conducts, the coefficient depends on how the relaxation time changes with energy, and not on its length. The second set of values has scattering in proportion to the density of states, which in doped crystals missed measurements by more, nearly always falling short, and sometimes had the wrong sign.", "Doping only moves the Fermi level in the static crystal's bands, which is crude at 10²¹ per cm³. Phonon drag and polarons are left out, and whether the crystal can be so doped or so heated isn't calculated."], "caution": "Some of these results are doubtful; see the notes after them.", "values": {"net_doping_per_cm3": [1e+18, 1e+19, 1e+20, 1e+21], "seebeck_coefficient_microvolt_per_K": {"300 K": [-91, -81, -82, null], "600 K": [-108, -173, -144, null], "900 K": [-122, -180, -187, null]}, "seebeck_coefficient_with_scattering_by_density_of_states_microvolt_per_K": {"300 K": [-53, 41, -10, null], "600 K": [-55, 3, 42, null], "900 K": [-51, -30, 38, null]}, "seebeck_coefficient_by_axis_microvolt_per_K": {"a": {"300 K": [-95, -84, -82, null], "600 K": [-111, -179, -144, null], "900 K": [-126, -185, -189, null]}, "c": {"300 K": [-85, -74, -83, null], "600 K": [-102, -163, -142, null], "900 K": [-114, -172, -184, null]}}, "conductivity_over_relaxation_time_1e18_per_ohm_m_s": {"300 K": [0.63, 2.8, 16, null], "600 K": [1.2, 2.6, 15, null], "900 K": [2.7, 3.4, 14, null]}, "conductivity_over_relaxation_time_by_axis_1e18_per_ohm_m_s": {"a": {"300 K": [0.57, 2.8, 16, null], "600 K": [1.2, 2.5, 15, null], "900 K": [2.7, 3.3, 14, null]}, "c": {"300 K": [0.75, 3.0, 16, null], "600 K": [1.4, 2.7, 15, null], "900 K": [2.8, 3.5, 14, null]}}, "undoped_seebeck_coefficient_microvolt_per_K": {"300 K": -69, "600 K": -87, "900 K": -113}, "undoped_seebeck_coefficient_with_scattering_by_density_of_states_microvolt_per_K": {"300 K": -95, "600 K": -63, "900 K": -53}, "undoped_seebeck_coefficient_by_axis_microvolt_per_K": {"a": {"300 K": -66, "600 K": -89, "900 K": -117}, "c": {"300 K": -72, "600 K": -83, "900 K": -106}}, "undoped_conductivity_over_relaxation_time_1e18_per_ohm_m_s": {"300 K": 0.39, "600 K": 1.2, "900 K": 2.7}, "undoped_conductivity_over_relaxation_time_by_axis_1e18_per_ohm_m_s": {"a": {"300 K": 0.35, "600 K": 1.1, "900 K": 2.6}, "c": {"300 K": 0.47, "600 K": 1.3, "900 K": 2.8}}, "undoped_carriers_of_each_sign_per_cm3": {"300 K": 5.7e+17, "600 K": 2.8e+18, "900 K": 1e+19}, "fermi_level_above_the_conduction_band_bottom_eV": {"300 K": [0.08, 0.23, 0.37, null], "600 K": [0.09, 0.17, 0.35, null], "900 K": [0.09, 0.13, 0.3, null]}, "conductivity_mass_in_electron_masses": {"300 K": [0.052, 0.099, 0.17, null], "600 K": [0.087, 0.12, 0.18, null], "900 K": [0.15, 0.16, 0.2, null]}, "seebeck_mass_in_electron_masses": {"300 K": [0.042, 0.13, 0.62, null], "600 K": [0.1, 0.2, 0.62, null], "900 K": [0.31, 0.36, 0.64, null]}, "highest_power_factor_over_relaxation_time_1e10_W_per_m_K2_s": {"300 K": 11, "600 K": 36, "900 K": 62}, "doping_at_that_power_factor_per_cm3": {"300 K": 1e+20, "600 K": 3e+20, "900 K": 3e+20}, "seebeck_coefficient_at_that_power_factor_microvolt_per_K": {"300 K": -70, "600 K": -103, "900 K": -130}, "with_a_coefficient_of_at_least_100_microvolt_per_K": {"highest_power_factor_over_relaxation_time_1e10_W_per_m_K2_s": {"300 K": 9.1}, "doping_at_that_power_factor_per_cm3": {"300 K": 5e+19}, "seebeck_coefficient_at_that_power_factor_microvolt_per_K": {"300 K": -101}}, "gap_of_these_bands_eV": 0.02}, "structure": {"cell": {"a": 6.531, "c": 12.904}, "sites": [["Cd", "4a", 0, 0, 0], ["Sn", "4b", 0, 0, 0.5], ["Sb", "8d", 0.2481, 0.25, 0.125]], "relaxed_in": "r²SCAN+rVV10", "starting_structure": "a calculated one from the Materials Project"}, "ground_state": {"method": "r²SCAN+rVV10", "program": "dft", "energy_above_hull_meV_per_atom": 0, "magnetic_order": "none"}, "notes_on_the_results": {"notes": ["The undoped crystal's own electrons and holes change the coefficient by 10 μV/K or more up to 10¹⁸ per cm³ at 300 K, up to 10¹⁹ at 600 K and up to 10¹⁹ at 900 K, and the second set's often at heavier doping and lower temperature too. Those values hang on the gap, and on giving electrons and holes the same relaxation time. r²SCAN usually makes a gap too narrow.", "The bands have a gap of 0.02 eV, against a gap or overlap of under 0.05 eV without spin–orbit coupling. A narrow gap or an overlap can change much with the method, and these results with it.", "Within 0.3 eV of their bottom, the conduction bands have minima at Γ (one valley) and at the zone-boundary point k = (0.5, 0.5, 0) (2 valleys, 0.26 eV higher). Here k is in the reciprocal axes of the conventional cell. Valleys with a barrier of under 15 meV between them count as one.", "If the real crystal has a gap, even HSE06 may leave it too narrow or closed, since the structure was relaxed without one, which can move the bonds that set it.", "A null Seebeck coefficient at one doping is where the Fermi level would lie over 0.5 eV beyond the gap, which wasn't calculated.", "The highest power factor is sought among the dopings of 10¹⁷ to 10²¹ per cm³ that give the coefficient the carriers' own sign, and leave the Fermi level within 0.5 eV of the gap. At 300 K its coefficient is under 100 μV/K in size, so the carriers' own conduction of heat would leave a poor thermoelectric.", "The remaining notes are on the crystal's structure and ground state.", "The ground state's bands, in r²SCAN+rVV10, touch or overlap only slightly, and that functional can close a real gap."]}, "run_times": {"this_property": ["r²SCAN single point, 2 runs (8 atoms): 8 s (32 k-points) and 24 s (392 k-points) on 4 vCPUs (AMD EPYC).", "r²SCAN single point with band energies, 2 runs (8 atoms, 200 k-points): 17 s (bands at 90 k-points) and 25 s (bands at 279 k-points) on 16 vCPUs (AMD EPYC).", "r²SCAN single point with band energies, 3 runs (8 atoms, 200 k-points): from 18 s (bands at 27 k-points) to 21 s (bands at 13 k-points) on 4 vCPUs (AMD EPYC), summing to 58 s.", "r²SCAN+SOC single point with band energies, 4 runs (8 atoms, 200 k-points): from 29 s (bands at 20 k-points) to 63 s (bands at 82 k-points) on 16 vCPUs (AMD EPYC), summing to 3.1 min.", "BoltzTraP2, band interpolation and Boltzmann transport (8 atoms, 12 bands, 207 irreducible k-points): 9 s on 4 vCPUs (AMD EPYC).", "BoltzTraP2, band interpolation and search for valleys (8 atoms, 12 bands, 207 irreducible k-points): 7 s on 4 vCPUs (AMD EPYC).", "Together these used 69 vCPU-minutes."]}}